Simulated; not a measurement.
{"series": "Core levels after a step on Ge(100)-(2×1), with one OH and one H on each dimer, and every OH on the same side of the row: ZrL₄ binds at O–H and loses L as HL", "what_changes": "the ligand L", "about": "These values are gathered from the members' own records, and the series may have further members that aren't given here. A pair of members is compared in the methods that have both. The methods disagree on it if two put it in opposite orders, each by more than any stated margin, and it's otherwise too close to tell if one is within that margin. Signs are counted likewise. A percentage is null where the mean size is within the margin. Agreement between methods doesn't show that they're right.", "quantities": [{"quantity": "Zr 3d5/2 binding energy from the clean face's vacuum level, in eV", "methods_and_checks": ["Plane-wave PAW DFT in VASP 6.6.1, as the difference of total energies with and without a core hole, corrected on a surface for the hole's periodic images. Each functional takes the same structure, which r²SCAN+rVV10 in our DFT code relaxed, mostly from a learned potential's proposal. Each element's binding energies are tied to one measured line, so the functionals' agreement on their size shows little, and it's their changes between members that test them. The runs have a frozen core, and on our test molecules r²SCAN's 2p shifts of Al, Si, P and S were on average 6 to 7% larger than all-electron PySCF's, by up to 0.6 eV, and some metals' were off by as large a share or more. A small shift whose initial- and final-state parts nearly cancel can be off by a larger one. A member with unlike atoms of an element gives the sort that its note names. Unless the quantity names an element, that atom can be of another element from one member to the next, as the one that binds comes first. Outside metals each face has its own zero, its vacuum level, so a change of binding energy between faces includes that of their potentials, and spectra wouldn't show it as it stands. Members can differ in their site and coverage, and their own records have the known errors."], "members": [{"member": "Cl", "note": "3d5/2 of Zr in Cl3Zr, bonded to 3 Cl, and to 2 O of the surface; its own record has a doubt; its sort is unchecked against measurements. Its energy was slow to settle, probably as electrons drifted into a level that the hole pulls down, so every functional's value may include some or all of that transfer.", "r²SCAN": 186.48, "HSE06": 186.52, "PBEsol": 186.06}, {"member": "NMe₂", "note": "3d5/2 of Zr in C6H18N3Zr, bonded to 3 N, and to O of the surface; its sort is unchecked against measurements", "r²SCAN": 185.08, "HSE06": 185.08, "PBEsol": 184.77}], "agreement": {"margin": 0.1, "all methods": {"on_each_member's_sign": {"agree": 2, "disagree": 0}, "on_each_pair's_order": {"agree": 1, "disagree": 0}}, "HSE06 against r²SCAN": {"on_each_member's_sign": {"agree": 2, "disagree": 0}, "on_each_pair's_order": {"agree": 1, "disagree": 0}, "mean_difference": 0.02, "mean_absolute_difference_as_percent_of_the_mean_size": 0.0, "mean_absolute_difference_in_changes_between_members_as_percent_of_their_mean_size": 2.9}, "PBEsol against r²SCAN": {"on_each_member's_sign": {"agree": 2, "disagree": 0}, "on_each_pair's_order": {"agree": 1, "disagree": 0}, "mean_difference": -0.365, "mean_absolute_difference_as_percent_of_the_mean_size": 0.2, "mean_absolute_difference_in_changes_between_members_as_percent_of_their_mean_size": 7.9}}}]}